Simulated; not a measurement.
{"formula": "La4PtZn3", "space_group": "P4/mmm", "property": "orbital make-up of the electronic states", "method": {"name": "r²SCAN, with Löwdin's projections of the states", "program": "our DFT code", "known_error": "In our tests on 61 crystals, our DFT code and VASP agreed within 0.05 eV on a centre and 1 point on a share nine times in ten, but another choice of orbitals often changes a share by 10 to 60% of itself, and typically moves a centre by 0.1 eV, or by 0.3 for an early metal's d and 0.7 for a metal's p."}, "notes": ["Our DFT code projects the states on free atoms' orbitals, made orthogonal by Löwdin's method, and our own script averages over energy, so counts and shares are approximate.", "A shell's centre is the mean energy of the middle 80% of its filled states, over all its element's atoms, and its marks are the means around their 10% and 90% points. Its count includes its share of the bonds, so a formally empty shell has one too.", "In our tests against measurement (in arXiv:1505.05245 and arXiv:2007.11150), r²SCAN put the d states of Zn and Cd 1.6 to 3.2 eV too high.", "Energies are from the Fermi level, and states are counted down to −12 eV, or −17 for La 5d and Zn 3d. A shell may have gaps between its marks, so its centre is a mean and needn't be a level. Weight in a distant band can pull a mark far out, and the centre too.", "Densities of states are of both spins, and are converged to about 5%, except beside narrow peaks and in dips. Those at the Fermi level are averaged over about 0.1 eV, so beside a steep edge they take in its tail.", "The rest of the states lies in shells that aren't named, such as most elements' outer s, or in no orbital, as between the atoms. Most metals' empty p shells aren't projected on, so their neighbours' counts and shares take in part of that weight.", "The d shell of La is wide enough to take in part of the neighbours' states, so its weight in the filled states and at the Fermi level can be too high.", "The f shell of La is empty in the free atom, so its count is mixed in from other states, and its weight in the filled states and at the Fermi level depends much on the projection.", "These states are calculated without spin–orbit coupling, which would split Pt 5d."], "structure": {"cell": {"a": 3.742, "c": 14.839}, "sites": [["La", "2g", 0, 0, 0.1167], ["La", "2g", 0, 0, 0.3737], ["Pt", "1c", 0.5, 0.5, 0], ["Zn", "1d", 0.5, 0.5, 0.5], ["Zn", "2h", 0.5, 0.5, 0.2506]], "relaxed_in": "r²SCAN", "starting_structure": "a calculated one from the Alexandria database"}, "values": {"filled_shells": {"La 5d": {"electrons_per_atom": 2.5, "centre_eV": -1.83, "lower_mark_eV": -4.4, "upper_mark_eV": -0.2}, "La 4f": {"electrons_per_atom": 0.2, "centre_eV": -1.38, "lower_mark_eV": -3.9, "upper_mark_eV": -0.1}, "Pt 5d": {"electrons_per_atom": 8.9, "centre_eV": -3.24, "lower_mark_eV": -4.0, "upper_mark_eV": -2.4}, "Zn 3d": {"electrons_per_atom": 9.9, "centre_eV": -7.16, "lower_mark_eV": -7.2, "upper_mark_eV": -7.1}}, "states_at_the_fermi_level_per_eV_per_atom": 0.87, "mean_states_per_eV_per_atom_in_ranges_from_the_fermi_level": {"−1.5 to 0 eV": 0.74, "−0.3 to 0 eV": 0.91, "0 to 0.3 eV": 0.87, "0 to 1.5 eV": 0.99}, "shares_at_the_fermi_level_percent": {"La 5d": 71, "La 4f": 7, "Pt 5d": 3, "Zn 3d": 1, "the rest": 19}, "states_at_the_fermi_level_per_eV_per_atom_of_its_element": {"La 5d": 1.23, "La 4f": 0.12, "Pt 5d": 0.19, "Zn 3d": 0.02}}, "ground_state": {"method": "r²SCAN", "program": "our DFT code", "energy_above_hull_meV_per_atom": 42, "magnetic_order": "none"}, "notes_on_the_results": {"notes": ["Within 1.5 eV of the Fermi level the density of states, per eV and atom and averaged over about 0.1 eV, is highest (1.69) at +1.30 eV. Within 1.5 eV of the Fermi level it is lowest (0.37) at the lower end of that range."]}, "run_times": {"this_property": ["Our DFT code, r²SCAN single point with density of states (8 atoms, 300 k-points, 1,620-point k-mesh for the density of states): 17 s on 16 vCPUs (AMD EPYC)."]}}